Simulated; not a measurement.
{"formula": "WMoSe4", "space_group": "P-6m2", "property": "point defect", "of": {"defect": "Se vacancy", "site": ["Se", "2g", 0, 0, 0.3736]}, "method": {"name": "DD-RSH-CAM supercell at one k-point, with the atoms held where r²SCAN+rVV10 left them after a search in PBEsol, and corrected for its size", "program": "VASP 6.6.1, with our DFT code for the band gap and the permittivities, and pydefect 0.10.1 for the correction", "known_error": "Seven anion vacancies' levels were 0.2 eV from measured ones on average."}, "caution": "Some of these results are doubtful; see the notes after them.", "values": {"host_band_gap_eV": 1.4, "stable_charges": [0, -1], "transition_levels": [{"charges": "0/-1", "above_valence_band_eV": 0.82, "below_conduction_band_eV": 0.58}]}, "structure": {"cell": {"a": 3.302, "c": 13.122}, "sites": [["W", "1a", 0, 0, 0], ["Mo", "1d", "1/3", "2/3", 0.5], ["Se", "2g", 0, 0, 0.3736], ["Se", "2h", "1/3", "2/3", 0.1269]], "relaxed_in": "r²SCAN+rVV10", "starting_structure": "a calculated one from the Alexandria database"}, "ground_state": {"method": "r²SCAN+rVV10", "program": "our DFT code", "energy_above_hull_meV_per_atom": 1, "magnetic_order": "none"}, "notes_on_the_results": {"notes": ["Charges from +2 to −2 were calculated, in a supercell of 54 atoms whose images lie 9.9 Å apart. There, at one mean-value k-point, away from Γ, VASP relaxed ten defect structures with PBEsol, and then, with r²SCAN+rVV10, the best at each charge that the defect held. A relaxation stops, often at its first step in the second functional, once it is predicted to gain under 4 meV more in the first or 8 meV in the second, and that gain is counted. One that runs out of steps may have up to 50 meV left. The size correction (after Kumagai and Oba) uses a static permittivity of 6.6 to 15.5 by axis. Of two sites it is on the one that is lowest at a charge of +2, by 0.18 eV in PBEsol. Its other charges were started only there, and on another site its levels may differ.", "VASP then ran DD-RSH-CAM on three of the defect's structures and on the perfect cell, with the atoms held. Those are the states that were stable in r²SCAN or might become so, and the hybrid hasn't tested any other charge. The valence-band top is the perfect cell's highest level, moved by r²SCAN's step from its k-point to the true top, and the gap of 1.4 eV is DD-RSH-CAM's by our DFT code. These values leave out spin–orbit coupling, which narrows the ground state's gap by 0.06 eV. DD-RSH-CAM's share of exact exchange falls from 100% at short range to 8% at long range, which is the inverse of the crystal's electronic permittivity, and is half way between at 0.4 Å. Where a band edge is made of d levels whose shell isn't full, DD-RSH-CAM's gap can be far too wide: by 1 to 3 eV in the monoxides from MnO to NiO (Liu et al., 2020, J. Phys.: Condens. Matter 32, 015502). In our tests it is 0.7 eV too wide in TiO₂, whose shell is empty, and in LiCoO₂, whose cobalt has no moment, it is 6.5 eV where HSE06 gives 4.2.", "As the Fermi level rises through the gap, the defect's charge goes from 0 to −1. (0/−1) lies 0.82 eV above the valence-band top and 0.58 eV below the conduction-band bottom. No positive state was found to be stable in the gap.", "Counting from the valence-band top, the study from r²SCAN+rVV10's energies, in HSE06's gap of 1.4 eV, has (0/−1) at 0.93 eV. That puts (0/−1) 0.49 eV below HSE06's conduction-band bottom.", "At a charge of 0, its 3 nearest Mo (at first 2.53 Å away) move about 0.05 Å inwards. At a charge of −1, with one unpaired electron and 80% of the atoms' spin on three Mo, its 3 nearest Mo (at first 2.53 Å away) move by under 0.05 Å on average.", "The remaining notes are on the crystal's structure and ground state.", "At its size, the gap in r²SCAN+rVV10 is typically 20 to 40% too narrow, by our tests, and can be under half the real one."]}, "run_times": {"this_property": ["Our DFT code, r²SCAN DFPT permittivity and Born charges with their ground state (6 atoms, 300 k-points, further k-points of its own for the field's response): 19 s on 16 vCPUs (AMD EPYC).", "Our DFT code, RPA@r²SCAN dielectric matrix at one q-point with its ground state (6 atoms, 9 k-points, 1,112 empty bands, 150 eV screening cutoff): 36 s on 16 vCPUs (AMD EPYC).", "Our DFT code, DD-RSH-CAM single point (6 atoms, 128 k-points): 25 s on 16 vCPUs (AMD EPYC).", "Our DFT code, DD-RSH-CAM's screened stand-in single point with band energies (6 atoms, 128 k-points, bands at 2 k-points): 67 s on 16 vCPUs (AMD EPYC).", "Our DFT code, r²SCAN single point, 2 runs (6 atoms): 7 s (98 k-points) and 10 s (363 k-points) on 4 vCPUs (AMD EPYC).", "Our DFT code, r²SCAN single point with band energies, 3 runs (6 atoms): from 7 s (98 k-points, bands at 70 k-points) to 16 s (98 k-points, bands at 18 k-points) on 4 vCPUs, summing to 30 s.", "Our DFT code, HSE06 single point with band energies (6 atoms, 128 k-points, bands at 2 k-points): 35 s on 16 vCPUs (AMD EPYC).", "Our DFT code, r²SCAN DFPT Γ-point phonons, permittivity and Born charges with their ground state (6 atoms, 300 k-points, further k-points of its own for the field's response): 34 s on 16 vCPUs (AMD EPYC).", "pydefect, finite-size charge corrections, 12 runs: 2 to 3 s each on 4 vCPUs (AMD EPYC), summing to 34 s.", "Its runs, timed or not, include those on the perfect crystal, and the semilocal search for the defect's structures."]}}